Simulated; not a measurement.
{"formula": "CuPH2Se4", "space_group": "P1", "property": "orbital make-up of the electronic states", "method": {"name": "r²SCAN, with Löwdin's projections of the states", "program": "our DFT code", "known_error": "In our tests on 61 crystals, our DFT code and VASP agreed within 0.05 eV on a centre and 1 point on a share nine times in ten, but another choice of orbitals often changes a share by 10 to 60% of itself, and typically moves a centre by 0.1 eV, or by 0.3 for an early metal's d and 0.7 for a metal's p."}, "notes": ["Our DFT code projects the states on free atoms' orbitals, made orthogonal by Löwdin's method, and our own script averages over energy, so counts and shares are approximate.", "A shell's centre is the mean energy of the middle 80% of its filled states, over all its element's atoms, and its marks are the means around their 10% and 90% points. Its count includes its share of the bonds, so a formally empty shell has one too.", "Energies are from the valence-band top, and states are counted down to −12 eV, or −17 for P 3p and Se 4p. A shell may have gaps between its marks, so its centre is a mean and needn't be a level. Weight in a distant band can pull a mark far out, and the centre too.", "The shares of the highest filled and the lowest empty state are means over any states that are degenerate with them. Those within 0.3 eV can differ, since a flatter band nearby can outweigh that state.", "The rest of the states lies in shells that aren't named, such as most elements' outer s, or in no orbital, as between the atoms. Most metals' empty p shells aren't projected on, so their neighbours' counts and shares take in part of that weight.", "These states are calculated without spin–orbit coupling, which would split Se 4p.", "The remaining notes are on the crystal's structure and ground state.", "r²SCAN puts Cu's and Ag's filled d levels too high, so such a compound's gap is typically 0.6 to 1.1 eV too narrow, and can close."], "structure": {"cell": {"a": 5.676, "b": 5.861, "c": 6.384, "alpha": 115.35, "beta": 115.17, "gamma": 91.23}, "sites": [["Cu", "1a", 0, 0, 0], ["P", "1a", 0.7617, 0.2464, 0.5061], ["H", "1a", 0.318, -0.0162, 0.4915], ["H", "1a", 0.647, 0.5317, 0.9207], ["Se", "1a", 0.1128, 0.1819, 0.7743], ["Se", "1a", 0.3836, 0.8997, 0.2695], ["Se", "1a", 0.6332, 0.6109, 0.725], ["Se", "1a", 0.8195, 0.325, 0.2283]], "relaxed_in": "r²SCAN", "starting_structure": "a calculated one from the Alexandria database"}, "values": {"filled_shells": {"Cu 3d": {"electrons_per_atom": 9.8, "centre_eV": -1.63, "lower_mark_eV": -2.9, "upper_mark_eV": -0.4}, "P 3p": {"electrons_per_atom": 3.0, "centre_eV": null, "lower_mark_eV": null, "upper_mark_eV": -3.1}, "H 1s": {"electrons_per_atom": 0.7, "centre_eV": -5.8, "lower_mark_eV": -7.2, "upper_mark_eV": -3.6}, "Se 4p": {"electrons_per_atom": 4.4, "centre_eV": -3.17, "lower_mark_eV": -6.5, "upper_mark_eV": -0.5}}, "shares_within_0.3_eV_of_the_valence_band_top_percent": {"Se 4p": 62, "Cu 3d": 34, "P 3p": 1, "the rest": 3}, "shares_within_0.3_eV_of_the_conduction_band_bottom_percent": {"Se 4p": 60, "P 3p": 7, "Cu 3d": 5, "H 1s": 3, "the rest": 25}, "shares_of_the_highest_filled_state_percent": {"Se 4p": 67, "Cu 3d": 29, "P 3p": 1, "the rest": 2}, "shares_of_the_lowest_empty_state_percent": {"Se 4p": 58, "P 3p": 8, "Cu 3d": 5, "H 1s": 4, "the rest": 24}}, "ground_state": {"method": "r²SCAN", "program": "our DFT code", "energy_above_hull_meV_per_atom": 24, "magnetic_order": "none"}, "notes_on_the_results": {"notes": ["Part of P 3p lies far down, among the s bands, which pull its lower mark down to −13.7 eV, and can pull its centre too, which comes out at −6.55 eV, so neither is given as a value."]}, "run_times": {"this_property": ["Our DFT code, r²SCAN single point with density of states (8 atoms, 5×5×5 k-mesh, 11×11×11 k-mesh for the density of states): 57 s on 16 vCPUs (Intel Xeon)."]}}